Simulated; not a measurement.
{"formula": "CoSbS3", "space_group": "Pnma", "property": "point defect", "of": {"defect": "S on Sb's site"}, "method": {"name": "HSE06 supercell at one k-point, with the atoms held where r²SCAN left them after a search in PBEsol, and corrected for its size", "program": "VASP 6.6.1, with our DFT code for the band gap and the permittivities, and pydefect 0.10.1 for the correction"}, "notes": ["Charges from +1 to −1 were calculated, in a supercell of 80 atoms whose images lie 11.1 Å apart. There, at one mean-value k-point, away from Γ, VASP relaxed eleven defect structures with PBEsol, and then, with r²SCAN, the best at each charge that the defect held. A relaxation stops, often at its first step in the second functional, once it is predicted to gain under 4 meV more in the first or 8 meV in the second, and that gain is counted. One that runs out of steps may have up to 50 meV left. The size correction (after Kumagai and Oba) uses a static permittivity of 19 to 62 by axis.", "VASP then ran HSE06 on three of the defect's structures and on the perfect cell, with the atoms held. Those are the states that were stable in r²SCAN or might become so, and the hybrid hasn't tested any other charge. The valence-band top is the perfect cell's highest level, moved by r²SCAN's step from its k-point to the true top, and the gap of 1.1 eV is HSE06's by our DFT code. These values leave out spin–orbit coupling, which hardly changes the ground state's gap.", "This method has missed carriers that trap themselves on low-spin Co in its oxides, so it may miss one on Co here, and a level near a band edge may in truth be deeper.", "Only the nearest neighbours are listed, so longer bonds may be left out."], "caution": "Some of these results are doubtful; see the notes after them.", "values": {"host_band_gap_eV": 1.05, "stable_charges": [1, -1], "further_charges_may_be_stable": true, "transition_levels": [{"charges": "+1/-1", "above_valence_band_eV": 0.06, "below_conduction_band_eV": 0.99}]}, "structure": {"cell": {"a": 8.502, "b": 3.537, "c": 12.551}, "sites": [["Co", "4c", 0.1565, 0.25, 0.0463], ["Sb", "4c", 0.0191, 0.25, 0.6653], ["S", "4c", 0.1831, 0.25, 0.4925], ["S", "4c", 0.2813, 0.25, 0.2067], ["S", "4c", 0.4991, 0.25, 0.5969]], "relaxed_in": "r²SCAN", "starting_structure": "a calculated one from the Alexandria database"}, "ground_state": {"method": "r²SCAN", "program": "our DFT code", "energy_above_hull_meV_per_atom": 36, "magnetic_order": "none"}, "notes_on_the_results": {"notes": ["As the Fermi level rises through the gap, the defect's charge goes from +1 to −1. (+1/−1) lies 0.06 eV above the valence-band top and 0.99 eV below the conduction-band bottom. It takes more than one electron at once, but there the charge 0 lies 0.05 eV higher by a hydrogen-like estimate, so near that a negative U isn't shown.", "Counting from the valence-band top, the study from r²SCAN's energies, in the same gap, has (+1/−1) at 0.33 eV. Not all of that study's levels are settled.", "At a charge of +1, it has 4 S at 2.09 to 2.89 Å, where Sb had 4 S at 2.51 to 2.99 Å, and lies 0.5 Å off the site. At a charge of −1, it has 2 S at 2.09 Å, where Sb had 4 S at 2.51 to 2.99 Å (of which 2 S are now 3.06 to 3.52 Å away), and lies 0.5 Å off the site.", "At a charge of +1, HSE06 leaves a force of 1.1 eV/Å, net of any in the perfect cell, on an atom, so that state might gain up to some tenths of an eV by relaxing.", "The level (+1/−1) lies so near the valence-band top that the charge +1 may not be stable. HSE06 may make the gap of a non-magnetic compound of Co far too wide, as it does pyrite's by over 1 eV, so levels may lie nearer one edge or both than is given.", "The remaining notes are on the crystal's structure and ground state.", "In r²SCAN, a gap as narrow as this crystal's is often half the real one, or less."], "on_the_method": {"known_error": "This sort of defect wasn't checked systematically, but donors' levels deeper than 0.1 eV were 0.3 eV from measured ones on average, and anion vacancies' 0.5 eV."}}, "run_times": {"this_property": ["Our DFT code, r²SCAN single point (20 atoms, 32 k-points): 16 s on 4 vCPUs (Intel Xeon).", "Our DFT code, r²SCAN single point (20 atoms, 165 k-points): 17 s on 16 vCPUs (Intel Xeon).", "Our DFT code, HSE06 single point with band energies (20 atoms, 48 k-points, bands at 5 k-points): 94 s on 32 vCPUs (AMD EPYC).", "Our DFT code, r²SCAN single point with band energies (20 atoms, 64 k-points, bands at 4 k-points): 33 s on 4 vCPUs (Intel Xeon).", "Our DFT code, r²SCAN DFPT Γ-point phonons, permittivity and Born charges with their ground state (20 atoms, 60 k-points, further k-points of its own for the field's response): 5.7 min on 16 vCPUs (Intel Xeon).", "Our DFT code, r²SCAN DFPT Γ-point phonons with their ground state (20 atoms, 240 k-points): 4.7 min on 16 vCPUs (Intel Xeon).", "pydefect, finite-size charge corrections, 15 runs: 2 to 4 s each on 4 vCPUs, summing to 37 s.", "Its runs, timed or not, include those on the perfect crystal, and the semilocal search for the defect's structures."]}}